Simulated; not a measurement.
{"formula": "AgGeTaO5", "space_group": "C2/c", "property": "relaxed structure and formation energy", "method": {"name": "r²SCAN", "program": "dft", "known_error": "On oxides and halides in our tests, it missed measured formation enthalpies by 0.07 eV per atom and volumes by 1% on average. Its competing phases and elements may have used any of our builds. Put on one zero, their energies agreed within 0.13 meV per atom in nine of ten, but about one magnetic run in fifty ended in another state."}, "notes": ["The values with spin–orbit coupling rest on a further run, with no atom moved. All the others leave it out.", "The hull is built from a list of measured and predicted phases of these elements, in the same method. Most of those were relaxed by a learned potential and then loosely by DFT, which in a few left the potential's cell as it was.", "In our tests the cohesive energies of 22 transition metals missed by 0.4 eV per atom on average, and a compound carries its elements' errors in proportion.", "A label such as O1 counts that element's sites, in the structure's order.", "Our list of phases has no other structure of this formula, so none was compared.", "r²SCAN puts Cu's and Ag's filled d levels too high, so such a compound's gap is typically 0.8 to 1.5 eV too narrow, and can close."], "caution": "Some of these results are doubtful; see the notes after them.", "values": {"formation_energy_eV_per_atom": -2.069, "energy_above_hull_meV_per_atom": 9, "cohesive_energy_eV_per_atom": 5.68, "band_gap_eV": 2.7, "gap_is_direct": false, "least_direct_gap_eV": 2.79, "density_g_per_cm3": 6.97, "volume_Å3_per_atom": 13.15, "magnetic_order": "none", "formation_energy_with_spin_orbit_eV_per_atom": -2.066, "band_gap_with_spin_orbit_eV": 2.62, "least_direct_gap_with_spin_orbit_eV": 2.7, "dimensions_of_bonding": 3, "is_polar": false, "nearest_neighbours_Å": {"Ge–O": 1.75, "Ta–O": 1.95, "Ag–O": 2.39}, "neighbours": {"Ag": "7 O at 2.39 to 2.74 Å", "Ge": "4 O at 1.75 Å [GeO₄ tetrahedron, angles 105 to 112°]", "Ta": "6 O (2 at 1.95, 2 at 1.98 and 2 at 2.01 Å) [TaO₆ octahedron]", "O1": "2 Ta at 1.95 Å (146° apart) and 1 Ag at 2.39 Å", "O2": "1 Ge at 1.75 Å, 1 Ta at 2.01 Å (Ge–O–Ta 129°) and 2 Ag at 2.55 and 2.74 Å", "O3": "1 Ge at 1.75 Å, 1 Ta at 1.98 Å (Ge–O–Ta 145°) and 1 Ag at 2.54 Å"}, "shortest_distances_of_other_pairs_Å": {"Ag–Ge": 3.2, "Ge–Ta": 3.4, "Ag–Ta": 3.5, "Ta–Ta": 3.73}, "lowest_mixture_of_other_formulas": [{"formula": "Ag2Ta4O11", "space_group": "R-3c", "share_of_atoms": 0.531, "formation_energy_eV_per_atom": -2.598, "structure_is_from": "the Materials Project"}, {"formula": "GeO2", "space_group": "P4_2/mnm", "share_of_atoms": 0.328, "formation_energy_eV_per_atom": -1.818, "structure_is_from": "the Materials Project"}, {"formula": "Ag4GeO4", "space_group": "P4_2/n", "share_of_atoms": 0.141, "formation_energy_eV_per_atom": -0.717, "structure_is_by_analogy": true}], "energy_above_that_mixture_meV_per_atom": 9}, "structure": {"cell": {"a": 6.909, "b": 9.01, "c": 7.466, "beta": 115.14}, "sites": [["Ag", "4e", 0, 0.3285, 0.25], ["Ge", "4e", 0, 0.6841, 0.25], ["Ta", "4a", 0, 0, 0], ["O", "4e", 0, 0.0629, 0.25], ["O", "8f", 0.0953, 0.2036, 0.6129], ["O", "8f", 0.199, 0.4345, 0.9091]], "relaxed_in": "r²SCAN", "before_relaxation": {"source": "a calculated one from the Open Quantum Materials Database", "space_group": "C2/c", "cell": {"a": 7.103, "b": 8.882, "c": 7.527, "beta": 116.38}, "sites": [["Ag", "4e", 0, 0.3268, 0.25], ["Ge", "4e", 0, 0.6804, 0.25], ["Ta", "4a", 0, 0, 0], ["O", "4e", 0, 0.0621, 0.25], ["O", "8f", 0.0894, 0.2083, 0.6095], ["O", "8f", 0.2009, 0.4404, 0.9075]]}}, "notes_on_the_results": {"notes": ["A learned potential took the relaxation's first steps, and DFT finished it. Its relaxation looked for no distortion of lower symmetry, except any that an order of spins or orbitals brings. A separate calculation of its harmonic phonons, in the same method, gave an imaginary mode. That may mean that the crystal would distort at 0 K. These values are for the structure as given.", "Through its 7 O, Ag shares edges with 2 Ag, 1 Ge and 4 Ta, and corners with 4 Ge. Through its 4 O, Ge shares an edge with 1 Ag, and corners with 4 Ag and 4 Ta. Through its 6 O, Ta shares edges with 4 Ag, and corners with 4 Ge and 2 Ta (Ta–O–Ta 146°).", "The formation energy is relative to fcc Ag, diamond Ge, bcc Ta and O₂ molecules.", "The Ag₄GeO₄ in the mixture lies 17 meV per atom below a measured form, which is in space group P-1 (COD 8103406).", "No moments survive from a start with parallel spins.", "The band gap is indirect, from a point near k = (0, 0.6, 0) to Γ. The least direct gap lies at Γ. Here k is in the reciprocal axes of the conventional cell."]}, "run_times": {"relaxation_and_ground_state": ["The learned potential PET-MAD, first guess at the structure, which DFT may not use (16 atoms): 12 s on 4 vCPUs (AMD EPYC).", "r²SCAN single point, 2 runs (16 atoms): 7 s (30 k-points) and 15 s (45 k-points, spin-polarised) on 4 vCPUs (AMD EPYC).", "r²SCAN single point (16 atoms, 175 k-points): 9 s on 16 vCPUs (AMD EPYC).", "r²SCAN relaxation (16 atoms, 45 k-points, 7 steps): 9 s on 16 vCPUs (AMD EPYC).", "r²SCAN single point with band energies (16 atoms, 45 k-points, bands at 117 k-points): 11 s on 16 vCPUs (AMD EPYC).", "r²SCAN single point with band energies (16 atoms, 45 k-points, bands at 24 k-points): 10 s on 4 vCPUs (AMD EPYC).", "r²SCAN+SOC single point with band energies (16 atoms, 30 k-points, bands at 11 k-points): 9 s on 16 vCPUs (AMD EPYC).", "Together these used 13 vCPU-minutes."]}}